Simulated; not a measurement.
{"material": "amorphous SiO₂/largely crystalline HfO₂ with an oxide layer of Ag", "family": "dipole layers between amorphous silica and largely crystalline hafnia", "design": {"dopant": "Ag", "codopant": null, "share": 50}, "added_cations_1e14_per_cm2": {"Ag": 7.26}, "method": "Learned potentials made this structure. NEP89 quenched the two films, and PET-MAD relaxed them, and then, with every mass set to 25 u, melted the middle of the stack at 5000 K, held it at 3200 K for 4.5 ps, cooled it to 1400 K in 9 ps and then to 100 K, and relaxed it. r²SCAN at 500 eV (PAW, Γ point, dipole correction) then relaxed it for up to 12 steps, towards 0.12 eV/Å. Atoms tagged 0 stayed where the potentials put them, and those tagged 2 moved as one body. The undoped stacks' and crystalline oxides' values were calculated beforehand in the DFT code, with the same PAW files. A threshold shift is the vacuum step of a blank, which is the same stack with a layer of HfO₂, less this stack's.", "check_against_measurements": "This method missed its check: for six elements, differences between mean shifts were 0.32 V off, where 0.25 was allowed and predicting no change gives 0.44. That supports a large change's direction, and not its size. The other quantities are unchecked. No measured shift was compared for Ag.", "limits": "There is no silicon channel, gate metal or fixed charge, and the layer was put at the interface by hand. The potentials have no explicit long-range electrostatics. PET-MAD's energies favour large dipoles more than r²SCAN's do, so it probably exaggerates differences between layers. The slab's free faces can set its gap. The melt's height is fixed by an assumed volume for each oxide, which the added thickness mostly repeats.", "note": "This is one small glass. Its step scatters from glass to glass by 0.6 to 1.2 V, depending on the layer, so only the mean of many is a prediction. A state's shares are as the DFT code divides it among the atoms, and another division would give other shares.", "zero_of_the_shifts": "The blank only adds HfO₂ to HfO₂, which should shift nothing, yet its vacuum step lies 0.26 ± 0.05 V from that of the stack with no layer, for an unknown cause. So the zero of these shifts is unsure by about that much, and those from the blank were mostly more negative than the measured ones.", "threshold_shift_of_all_cells_V": {"mean": -0.943, "standard_error": 0.082, "cells": 121, "mean_from_the_stack_with_no_layer": -0.669}, "r2SCAN": {"vacuum_step_hafnia_less_silica_eV": -1.098, "slab_gap_eV": 2.118, "highest_filled_state_shares": {"O": 0.4, "Si": 0.02, "Hf": 0.03, "Ag": 0.55}, "lowest_empty_state_shares": {"O": 0.41, "Si": 0.04, "Hf": 0.04, "Ag": 0.51}, "threshold_shift_V": -0.461, "largest_force_left_eV_per_angstrom": 0.259, "dopants": {"Ag": {"effective_coordination_number": 2.47, "oxygen_bond_angstrom": 2.202, "share_of_its_oxygens_on_Si": 0.62, "share_of_its_oxygens_on_Hf": 0.38}}, "Si_O_Si_bridges": 44, "oxygens_on_one_Si": 8, "O_O_bonds": 0}, "structure_from_the_learned_potentials": {"cell_angstrom": [10.5, 10.5, 28.0], "elements": "O O Si O O O O Si Si O O Si O O O Si O O Si Si Si O O Si O O O Si O O Si Si O O O O O Si Si O O O Si Si O O Si O O Si O O O O O O O O O Si O Si Si O O O O Si Si O O Si O Hf O Hf O Hf Hf O O Hf Hf O O O O Hf O O O O O O O Hf O Hf O Hf O Hf O O Hf O O Hf O O O Hf O Hf O O O O O Hf O O O Hf O O O O Hf Hf O Hf Hf Hf O O O Hf O O O O O Hf Ag Ag Ag Ag O O Ag O Ag Ag O Ag", "tags": "011101000101001110010010000011001100010010101110111010100001101011110111112211121121222211222112111112122111222222221111121112121221121222211222111111111111", "positions_angstrom": [[2.293, 9.936, 7.029], [8.799, 2.019, 12.068], [5.127, 7.136, 12.11], [3.057, 4.88, 10.827], [10.026, 10.475, 7.234], [9.368, 6.484, 11.986], [7.614, 9.796, 5.926], [3.198, 8.731, 6.435], [0.568, 2.601, 8.502], [2.678, 9.813, 14.1], [9.346, 1.275, 5.138], [3.502, 9.83, 12.717], [1.461, 1.271, 8.51], [9.196, 4.045, 5.269], [6.016, 1.96, 11.241], [6.191, 5.835, 9.611], [6.666, 6.824, 12.561], [6.15, 9.936, 8.081], [1.002, 10.329, 7.929], [0.946, 3.345, 13.392], [3.392, 6.002, 7.311], [3.493, 7.612, 7.588], [7.953, 8.596, 11.111], [0.441, 7.893, 5.635], [5.853, 1.203, 6.12], [0.282, 7.858, 7.276], [1.754, 5.787, 7.378], [6.083, 5.442, 6.577], [7.655, 6.18, 10.167], [4.154, 0.788, 12.564], [0.398, 6.431, 8.087], [9.341, 2.633, 6.058], [5.922, 4.291, 9.981], [3.872, 2.651, 9.824], [2.081, 8.043, 5.363], [0.166, 2.857, 6.96], [4.703, 9.292, 5.953], [3.044, 3.993, 9.501], [6.062, 10.117, 6.465], [10.09, 9.16, 5.053], [2.359, 4.238, 13.428], [6.029, 2.026, 8.58], [2.748, 5.354, 12.329], [9.2, 10.286, 5.829], [0.956, 9.412, 9.262], [1.534, 3.77, 9.03], [1.091, 9.765, 10.834], [9.614, 5.577, 7.491], [0.398, 0.633, 11.229], [5.471, 1.712, 12.774], [9.876, 2.444, 9.592], [6.267, 6.156, 8.02], [4.084, 6.131, 12.831], [4.55, 5.86, 6.11], [2.635, 9.642, 11.313], [10.116, 6.56, 5.123], [7.469, 5.895, 5.803], [5.995, 3.833, 6.58], [8.076, 2.392, 7.038], [5.498, 2.723, 9.925], [4.653, 8.651, 12.474], [9.087, 5.544, 5.914], [10.12, 2.095, 11.191], [3.85, 4.76, 8.281], [0.295, 8.529, 11.529], [1.495, 6.366, 12.16], [5.152, 6.855, 10.45], [0.273, 6.913, 11.293], [6.465, 2.39, 7.063], [0.693, 3.167, 11.773], [0.387, 6.559, 9.693], [7.913, 7.059, 11.505], [6.589, 4.595, 19.239], [8.139, 0.308, 18.751], [4.757, 0.541, 20.937], [8.249, 1.803, 22.516], [2.861, 1.799, 19.086], [1.316, 5.976, 18.768], [2.559, 3.146, 17.575], [6.495, 2.954, 22.945], [4.334, 5.056, 16.543], [4.714, 8.538, 18.597], [9.995, 4.388, 21.414], [8.191, 9.488, 17.287], [4.756, 5.79, 20.932], [10.002, 0.512, 22.89], [1.246, 0.546, 20.933], [4.751, 7.05, 22.513], [10.057, 10.085, 19.218], [5.984, 7.016, 18.367], [10.005, 8.203, 22.943], [8.252, 8.519, 21.13], [4.754, 8.517, 21.125], [6.286, 9.708, 19.358], [6.627, 2.968, 15.828], [4.75, 1.803, 22.516], [1.193, 1.904, 14.059], [4.741, 5.385, 18.501], [3.249, 2.248, 15.83], [4.763, 3.458, 15.423], [6.487, 0.83, 13.681], [1.247, 1.803, 22.515], [8.697, 1.884, 17.722], [1.246, 3.27, 21.123], [1.248, 7.054, 22.51], [3.144, 9.75, 19.359], [1.37, 4.756, 17.258], [7.222, 3.182, 17.722], [6.506, 0.512, 22.888], [4.749, 3.264, 21.121], [2.999, 5.761, 22.875], [10.002, 9.64, 21.417], [8.245, 5.796, 20.933], [2.998, 4.384, 21.411], [8.247, 3.269, 21.125], [1.241, 5.794, 20.93], [4.799, 2.968, 17.828], [1.179, 1.668, 17.237], [8.218, 4.907, 17.26], [10.004, 8.836, 16.833], [2.95, 4.53, 19.255], [2.999, 8.201, 22.941], [1.463, 9.577, 17.135], [4.764, 1.081, 18.885], [10.016, 4.851, 19.346], [6.5, 5.761, 22.889], [9.769, 7.543, 15.482], [6.499, 8.202, 22.947], [1.636, 0.568, 15.405], [6.505, 9.636, 21.419], [8.257, 0.545, 20.934], [1.433, 0.302, 18.734], [8.482, 6.005, 18.798], [6.498, 4.388, 21.416], [6.621, 1.734, 19.091], [9.997, 2.954, 22.943], [2.999, 0.511, 22.884], [8.251, 7.05, 22.517], [2.998, 2.952, 22.941], [4.708, 10.168, 17.372], [10.293, 10.344, 15.359], [1.252, 8.52, 21.119], [9.996, 5.762, 22.885], [3.002, 9.636, 21.416], [10.065, 5.421, 15.755], [8.479, 0.561, 14.517], [8.253, 3.312, 14.324], [5.686, 0.146, 15.552], [10.144, 7.216, 18.32], [10.228, 4.117, 14.038], [8.013, 9.459, 9.076], [3.266, 7.004, 18.563], [4.677, 9.235, 9.536], [9.685, 8.668, 13.615], [5.083, 3.116, 13.474], [8.109, 0.051, 11.767]]}, "structure_after_r2SCAN": {"cell_angstrom": [10.5, 10.5, 28.0], "elements": "O O Si O O O O Si Si O O Si O O O Si O O Si Si Si O O Si O O O Si O O Si Si O O O O O Si Si O O O Si Si O O Si O O Si O O O O O O O O O Si O Si Si O O O O Si Si O O Si O Hf O Hf O Hf Hf O O Hf Hf O O O O Hf O O O O O O O Hf O Hf O Hf O Hf O O Hf O O Hf O O O Hf O Hf O O O O O Hf O O O Hf O O O O Hf Hf O Hf Hf Hf O O O Hf O O O O O Hf Ag Ag Ag Ag O O Ag O Ag Ag O Ag", "tags": "011101000101001110010010000011001100010010101110111010100001101011110111112211121121222211222112111112122111222222221111121112121221121222211222111111111111", "positions_angstrom": [[2.293, 9.936, 7.029], [8.961, 2.058, 12.142], [5.26, 7.17, 12.053], [3.171, 4.924, 10.786], [10.026, 10.475, 7.234], [9.51, 6.398, 11.98], [7.614, 9.796, 5.926], [3.198, 8.731, 6.435], [0.568, 2.601, 8.502], [2.854, 9.791, 13.972], [9.346, 1.275, 5.138], [3.676, 9.868, 12.605], [1.461, 1.271, 8.51], [9.196, 4.045, 5.269], [6.182, 1.96, 11.177], [6.276, 5.853, 9.606], [6.8, 6.858, 12.524], [6.15, 9.936, 8.081], [1.002, 10.329, 7.929], [1.176, 3.338, 13.332], [3.392, 6.002, 7.311], [3.493, 7.612, 7.588], [8.323, 8.555, 11.187], [0.441, 7.893, 5.635], [5.853, 1.203, 6.12], [0.282, 7.858, 7.276], [1.754, 5.787, 7.378], [6.083, 5.442, 6.577], [7.757, 6.212, 10.129], [4.329, 0.828, 12.49], [0.398, 6.431, 8.087], [9.341, 2.633, 6.058], [6.02, 4.308, 9.969], [3.938, 2.665, 9.864], [2.081, 8.043, 5.363], [0.166, 2.857, 6.96], [4.703, 9.292, 5.953], [3.076, 3.988, 9.504], [6.062, 10.117, 6.465], [10.09, 9.16, 5.053], [2.613, 4.177, 13.348], [6.029, 2.026, 8.58], [2.914, 5.36, 12.305], [9.2, 10.286, 5.829], [1.016, 9.398, 9.249], [1.572, 3.744, 9.03], [1.193, 9.744, 10.812], [9.614, 5.577, 7.491], [0.464, 0.586, 11.23], [5.684, 1.696, 12.717], [9.912, 2.441, 9.625], [6.267, 6.156, 8.02], [4.221, 6.183, 12.798], [4.55, 5.86, 6.11], [2.793, 9.753, 11.186], [10.116, 6.56, 5.123], [7.469, 5.895, 5.803], [5.995, 3.833, 6.58], [8.076, 2.392, 7.038], [5.569, 2.758, 9.928], [4.817, 8.697, 12.377], [9.087, 5.544, 5.914], [10.24, 2.076, 11.209], [3.85, 4.76, 8.281], [0.535, 8.481, 11.569], [1.613, 6.302, 12.18], [5.262, 6.863, 10.428], [0.411, 6.879, 11.309], [6.465, 2.39, 7.063], [0.892, 3.095, 11.73], [0.452, 6.545, 9.695], [8.081, 7.008, 11.504], [7.1, 4.384, 19.094], [8.631, 0.125, 18.606], [5.264, 0.366, 20.793], [8.756, 1.628, 22.372], [3.354, 1.566, 18.977], [1.809, 5.835, 18.632], [2.973, 2.934, 17.522], [7.002, 2.779, 22.801], [4.984, 5.013, 16.406], [5.226, 8.338, 18.471], [10.502, 4.214, 21.27], [8.651, 9.266, 17.195], [5.263, 5.616, 20.788], [10.509, 0.338, 22.746], [1.752, 0.372, 20.789], [5.258, 6.876, 22.369], [10.542, 9.902, 19.098], [6.514, 6.828, 18.311], [10.511, 8.029, 22.799], [8.759, 8.344, 20.986], [5.261, 8.343, 20.981], [6.774, 9.554, 19.218], [7.074, 2.76, 15.726], [5.257, 1.628, 22.372], [1.385, 1.918, 14.053], [5.253, 5.195, 18.383], [3.603, 2.161, 15.734], [5.204, 3.326, 15.418], [6.698, 0.764, 13.566], [1.753, 1.629, 22.371], [9.221, 1.679, 17.548], [1.753, 3.096, 20.98], [1.755, 6.879, 22.366], [3.644, 9.538, 19.214], [1.911, 4.614, 17.122], [7.797, 3.018, 17.558], [7.012, 0.338, 22.744], [5.256, 3.09, 20.977], [3.505, 5.586, 22.732], [10.509, 9.466, 21.273], [8.752, 5.622, 20.789], [3.504, 4.209, 21.267], [8.753, 3.095, 20.982], [1.747, 5.619, 20.786], [5.203, 2.82, 17.68], [1.562, 1.514, 17.213], [8.754, 4.742, 17.112], [10.446, 8.649, 16.65], [3.433, 4.353, 19.128], [3.506, 8.026, 22.798], [1.892, 9.433, 16.954], [5.261, 0.899, 18.744], [10.532, 4.685, 19.204], [7.006, 5.586, 22.745], [10.142, 7.463, 15.22], [7.006, 8.028, 22.803], [1.897, 0.532, 15.316], [7.012, 9.462, 21.275], [8.764, 0.371, 20.791], [1.918, 0.074, 18.606], [8.975, 5.835, 18.645], [7.004, 4.213, 21.272], [7.113, 1.571, 18.888], [10.504, 2.78, 22.799], [3.506, 0.337, 22.74], [8.758, 6.876, 22.373], [3.505, 2.778, 22.797], [5.193, 9.985, 17.24], [10.586, 10.274, 15.293], [1.758, 8.346, 20.975], [10.502, 5.588, 22.742], [3.509, 9.462, 21.272], [11.168, 5.608, 15.587], [8.771, 0.725, 14.602], [8.599, 3.478, 14.297], [6.007, -0.01, 15.392], [10.616, 7.059, 18.188], [10.534, 4.228, 13.966], [7.409, 9.288, 9.486], [3.778, 6.82, 18.444], [4.446, 9.979, 9.478], [9.518, 8.734, 13.563], [5.388, 3.101, 13.446], [8.236, 0.057, 11.857]]}, "run_times": ["melt and quench of 2 cells with the learned potential PET-MAD, 64 runs (156 atoms): 2,082 to 5,046 s each on 4 vCPUs (AMD EPYC, Intel Xeon).", "r²SCAN relaxation, 124 runs (156 atoms): 103 to 966 s each on 16 vCPUs (AMD EPYC, Intel Xeon).", "HSE06 single point, 4 runs (156 atoms): 426 to 676 s each on 16 vCPUs (AMD EPYC, Intel Xeon)."]}